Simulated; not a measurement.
{"formula": "SrY3Al8", "space_group": "R3m", "property": "relaxed structure and formation energy", "method": {"name": "r²SCAN", "program": "dft", "known_error": "On alloys and other crystals with few anions or none in our tests, it missed measured formation enthalpies by 0.05 eV per atom and volumes by 1.5% on average. Its competing phases and elements may have used any of our builds. Put on one zero, their energies agreed within 0.13 meV per atom in nine of ten, but about one magnetic run in fifty ended in another state."}, "notes": ["A learned potential took the relaxation's first steps, and DFT finished it. No distortion of lower symmetry was looked for, except any that an order of spins or orbitals brings, so the crystal may be unstable against one.", "The hull is built from a list of measured and predicted phases of these elements, in the same method. Most of those were relaxed by a learned potential and then loosely by DFT, which in a few left the potential's cell as it was.", "In our tests the cohesive energies of 22 transition metals missed by 0.4 eV per atom on average, and a compound carries its elements' errors in proportion.", "The states at the Fermi level are averaged over about 0.1 eV.", "A label such as Y1 counts that element's sites, in the structure's order.", "The formation energy is relative to fcc Sr (ferromagnetic in r²SCAN, unlike the real metal; the moments lower that metal by about 8 meV per Sr atom), hcp Y (ferromagnetic in r²SCAN, unlike the real metal; the moments lower that metal by about 40 meV per Y atom) and fcc Al.", "Our list of phases has no other structure of this formula, so none was compared."], "structure": {"cell": {"a": 5.618, "c": 27.528}, "sites": [["Sr", "3a", 0, 0, 0], ["Y", "3a", 0, 0, 0.1249], ["Y", "3a", 0, 0, 0.5001], ["Y", "3a", 0, 0, 0.6252], ["Al", "3a", 0, 0, 0.3123], ["Al", "3a", 0, 0, 0.8125], ["Al", "9b", 0.1658, 0.8342, 0.3981], ["Al", "9b", 0.1681, 0.8319, 0.8938]], "relaxed_in": "r²SCAN", "before_relaxation": {"source": "a calculated one from the Alexandria database", "space_group": "R3m", "cell": {"a": 5.626, "c": 27.688}, "sites": [["Sr", "3a", 0, 0, 0], ["Y", "3a", 0, 0, 0.1247], ["Y", "3a", 0, 0, 0.5003], ["Y", "3a", 0, 0, 0.6247], ["Al", "3a", 0, 0, 0.3123], ["Al", "3a", 0, 0, 0.8124], ["Al", "9b", 0.1658, 0.8342, 0.3981], ["Al", "9b", 0.1679, 0.8321, 0.8937]]}}, "values": {"formation_energy_eV_per_atom": -0.479, "energy_above_hull_meV_per_atom": 31, "cohesive_energy_eV_per_atom": 4.05, "band_gap_eV": 0.0, "states_at_fermi_level_per_eV_per_atom": 0.65, "unenhanced_sommerfeld_coefficient_mJ_per_K2_per_mol_of_atoms": 1.53, "density_g_per_cm3": 3.78, "volume_Å3_per_atom": 20.9, "magnetic_order": "none", "dimensions_of_bonding": 3, "is_polar": true, "nearest_neighbours_Å": {"Al–Al": 2.76, "Y–Al": 3.24, "Sr–Al": 3.29}, "neighbours": {"Sr": "12 Al (3 at 3.29, 6 at 3.33 and 3 at 3.35 Å) and 4 Y at 3.44 Å", "Y1": "12 Al (3 at 3.24, 6 at 3.26 and 3 at 3.29 Å), 1 Sr at 3.44 Å and 3 Y at 3.44 Å", "Y2": "12 Al (3 at 3.24, 6 at 3.26 and 3 at 3.29 Å) and 4 Y at 3.44 Å", "Y3": "12 Al (3 at 3.29, 6 at 3.33 and 3 at 3.35 Å), 3 Sr at 3.44 Å and 1 Y at 3.44 Å", "Al1": "6 Al (3 at 2.84 and 3 at 2.86 Å), 3 Y at 3.29 Å and 3 Sr at 3.29 Å [icosahedron]", "Al2": "6 Al (3 at 2.76 and 3 at 2.77 Å) and 6 Y at 3.29 Å [icosahedron]", "Al3": "6 Al at 2.76 to 2.86 Å, 4 Y (1 at 3.24, 2 at 3.26 and 1 at 3.35 Å) and 2 Sr at 3.33 Å [icosahedron]", "Al4": "6 Al at 2.77 to 2.84 Å, 5 Y (1 at 3.24, 2 at 3.26 and 2 at 3.33 Å) and 1 Sr at 3.35 Å [icosahedron]"}, "lowest_mixture_of_other_formulas": [{"formula": "YAl2", "space_group": "Fd-3m", "share_of_atoms": 0.75, "formation_energy_eV_per_atom": -0.581, "structure_is_from": "the Materials Project"}, {"formula": "SrAl2", "space_group": "Imma", "share_of_atoms": 0.25, "formation_energy_eV_per_atom": -0.3, "structure_is_from": "the Materials Project"}], "energy_above_that_mixture_meV_per_atom": 31}, "notes_on_the_results": {"notes": ["No lower state came from starting with parallel or opposed spins. The first, coarse run had moments, which died in the relaxation."]}, "run_times": {"relaxation_and_ground_state": ["The learned potential PET-MAD, first guess at the structure, which DFT may not use (12 atoms): 11 s on 4 vCPUs (AMD EPYC).", "r²SCAN single point, 8 runs (12 atoms): from 10 s (196 k-points, light settings) to 29 s (196 k-points, spin-polarised, light settings) on 4 vCPUs (AMD EPYC), summing to 2.9 min.", "r²SCAN single point, 2 runs (24 atoms, 98 k-points, spin-polarised, light settings): 13 to 14 s each on 16 vCPUs (AMD EPYC).", "r²SCAN relaxation, 3 runs (12 atoms): from 9 s (392 k-points, 3 steps) to 18 s (196 k-points, spin-polarised, 4 steps) on 16 vCPUs (AMD EPYC), summing to 40 s.", "r²SCAN single point with band energies (12 atoms, 196 k-points, bands at 98 k-points): 8 s on 16 vCPUs (AMD EPYC).", "Together these used 32 vCPU-minutes."]}}